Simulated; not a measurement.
{"formula": "CuGaSiSe4", "space_group": "I-4", "property": "Seebeck coefficient against doping and temperature", "of": {"carriers": "electrons"}, "method": {"name": "Boltzmann equation at a constant relaxation time, on HSE06's bands with spin–orbit coupling, as our own script fitted them to its levels and r²SCAN's", "program": "The DFT code and BoltzTraP2 26.3.1", "known_error": "In our only tests with gaps over 1 eV in r²SCAN, on three oxides and TiCoSb, whose gaps reach 2.2 eV, it fell short of all 14 measured coefficients, typically by a third."}, "notes": ["BoltzTraP2 interpolated the bands from 307 k-points that symmetry leaves distinct, and misses further points near the edges by about 2 meV.", "Each mass is that of one parabolic band with as many electrons and the same conductivity or Seebeck coefficient.", "The values without an axis are for grains of all orientations side by side.", "While one sign of carrier conducts, the coefficient depends on how the relaxation time changes with energy, and not on its length. The second set of values has scattering in proportion to the density of states, which in doped crystals missed measurements by more, nearly always falling short, and sometimes had the wrong sign.", "Doping only moves the Fermi level in the static crystal's bands, which is crude at 10²¹ per cm³. Phonon drag and polarons are left out, and whether the crystal can be so doped or so heated isn't calculated.", "The remaining notes are on the crystal's structure and ground state.", "r²SCAN puts Cu's and Ag's filled d levels too high, so such a compound's gap is typically 0.6 to 1.1 eV too narrow, and can close."], "values": {"net_doping_per_cm3": [1e+18, 1e+19, 1e+20, 1e+21], "seebeck_coefficient_microvolt_per_K": {"300 K": [-313, -138, -70, -37], "600 K": [-432, -248, -133, -73], "900 K": [-537, -346, -197, -106]}, "seebeck_coefficient_with_scattering_by_density_of_states_microvolt_per_K": {"300 K": [-259, -91, 7, 22], "600 K": [-346, -157, -16, 35], "900 K": [-414, -221, -57, 29]}, "seebeck_coefficient_by_axis_microvolt_per_K": {"a": {"300 K": [-312, -138, -67, -38], "600 K": [-429, -244, -129, -75], "900 K": [-533, -342, -194, -108]}, "c": {"300 K": [-315, -140, -83, -36], "600 K": [-445, -262, -148, -67], "900 K": [-554, -363, -208, -97]}}, "conductivity_over_relaxation_time_1e18_per_ohm_m_s": {"300 K": [0.12, 1.1, 8.9, 48], "600 K": [0.1, 1.0, 8.1, 44], "900 K": [0.083, 0.81, 6.8, 39]}, "conductivity_over_relaxation_time_by_axis_1e18_per_ohm_m_s": {"a": {"300 K": [0.15, 1.4, 11, 55], "600 K": [0.13, 1.2, 9.7, 51], "900 K": [0.1, 0.98, 8.1, 46]}, "c": {"300 K": [0.06, 0.58, 5.3, 34], "600 K": [0.055, 0.54, 5.0, 30], "900 K": [0.047, 0.47, 4.2, 26]}}, "fermi_level_above_the_conduction_band_bottom_eV": {"300 K": [-0.03, 0.06, 0.23, 0.48], "600 K": [-0.12, 0.01, 0.2, 0.45], "900 K": [-0.26, -0.07, 0.14, 0.41]}, "conductivity_mass_in_electron_masses": {"300 K": [0.24, 0.25, 0.32, 0.58], "600 K": [0.27, 0.28, 0.35, 0.64], "900 K": [0.34, 0.35, 0.42, 0.72]}, "seebeck_mass_in_electron_masses": {"300 K": [0.24, 0.25, 0.52, 1.3], "600 K": [0.31, 0.33, 0.56, 1.3], "900 K": [0.47, 0.49, 0.67, 1.3]}, "highest_power_factor_over_relaxation_time_1e10_W_per_m_K2_s": {"300 K": 6.7, "600 K": 24, "900 K": 44}, "doping_at_that_power_factor_per_cm3": {"300 K": 1e+21, "600 K": 1e+21, "900 K": 1e+21}, "seebeck_coefficient_at_that_power_factor_microvolt_per_K": {"300 K": -37, "600 K": -73, "900 K": -106}, "with_a_coefficient_of_at_least_100_microvolt_per_K": {"highest_power_factor_over_relaxation_time_1e10_W_per_m_K2_s": {"300 K": 2.2, "600 K": 20}, "doping_at_that_power_factor_per_cm3": {"300 K": 2e+19, "600 K": 3e+20}, "seebeck_coefficient_at_that_power_factor_microvolt_per_K": {"300 K": -100, "600 K": -101}}, "gap_of_these_bands_eV": 2.54}, "structure": {"cell": {"a": 5.63, "c": 10.279}, "sites": [["Cu", "2a", 0, 0, 0], ["Ga", "2b", 0, 0, 0.5], ["Si", "2c", 0, 0.5, 0.25], ["Se", "8g", 0.2454, 0.2527, 0.1344]], "relaxed_in": "r²SCAN", "starting_structure": "a calculated one, made by putting other elements into a structure from the Materials Project or the Crystallography Open Database and relaxing it with the learned potential PET-OMat"}, "ground_state": {"method": "r²SCAN", "program": "dft", "energy_above_hull_meV_per_atom": 8, "magnetic_order": "none"}, "notes_on_the_results": {"notes": ["The bands are r²SCAN's, corrected by a fit to HSE06's own levels at 38 k-points. Near the edges the fit misses a point that is left out of it by about 7 meV, on average.", "The bands have a gap of 2.54 eV, against a gap of 1.82 eV in r²SCAN with spin–orbit coupling.", "Within 0.3 eV of their bottom, the conduction bands have minima at Γ (one valley) and at the zone-boundary point k = (0.5, 0.5, 0) (2 valleys, 0.20 eV higher). Here k is in the reciprocal axes of the conventional cell. Near the valence band's top the fit misses one of HSE06's own levels by 27 meV. Valleys with a barrier of under 15 meV between them count as one.", "The highest power factor is sought among the dopings of 10¹⁷ to 10²¹ per cm³ that give the coefficient the carriers' own sign, and leave the Fermi level within 0.5 eV of the gap. At 300, 600 and 900 K it is still rising at one of those limits. At 300 and 600 K its coefficient is under 100 μV/K in size, so the carriers' own conduction of heat would leave a poor thermoelectric."]}, "run_times": {"this_property": ["r²SCAN+SOC single point with band energies, 6 runs (7 atoms, 4×4×4 k-mesh): from 13 s (bands at 21 k-points) to 22 s (bands at 98 k-points) on 16 vCPUs (AMD EPYC), summing to 1.7 min.", "r²SCAN+SOC single point with band energies, 2 runs (7 atoms, 4×4×4 k-mesh): 17 s (bands at 6 k-points) and 21 s (bands at 3 k-points) on 4 vCPUs (AMD EPYC).", "Gaussian-process model of a hybrid's correction to the bands, 3 runs: 2 s each on 4 vCPUs (Intel Xeon), summing to 6 s.", "HSE06+SOC single point with band energies, 2 runs (7 atoms, 3×3×3 k-mesh, light settings): 75 s (bands at 14 k-points) and 98 s (bands at 18 k-points) on 16 vCPUs (AMD EPYC).", "BoltzTraP2, band interpolation and Boltzmann transport (7 atoms, 16 bands, 307 irreducible k-points): 18 s on 4 vCPUs (Intel Xeon).", "BoltzTraP2, band interpolation and search for valleys (7 atoms, 16 bands, 307 irreducible k-points): 13 s on 4 vCPUs (Intel Xeon).", "Together these used 78 vCPU-minutes."]}}